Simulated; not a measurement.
{"formula": "NaSbS2", "space_group": "C2/c", "property": "large polarons", "method": {"name": "r²SCAN, by Fröhlich's model and Feynman's solution of it, from the band masses, the Born charges and the vibrations at Γ", "program": "dft", "known_error": "In our tests on six simple semiconductors and halides, the electrons' coupling lay within 20% of the value that follows from measurements in five (listed by Devreese, arXiv:cond-mat/0004497) and was half of it in CuCl (whose measured phonon we took from memory), and holes, edges of d or f bands and compounds of Pb, Bi or Po weren't tested."}, "notes": ["Spin–orbit coupling is left out. Where an edge is made of the levels of Sb, other than s levels, it can change that carrier's mass severalfold, and the other values change with the mass.", "Masses are in electron masses, at the polar phonons' energy from each band edge, and α is the Fröhlich coupling. The model leaves out short-range forces, which can trap a carrier whatever its α.", "Here k is in the reciprocal vectors of the cell that is given.", "The remaining notes are on the crystal's structure and ground state.", "The gap in r²SCAN is typically 20 to 30% too narrow, by our tests."], "caution": "Some of these results are doubtful; see the notes after them.", "structure": {"cell": {"a": 8.285, "b": 8.328, "c": 6.863, "beta": 124.58}, "sites": [["Na", "4e", 0, 0.1343, 0.25], ["Sb", "4e", 0, 0.6015, 0.25], ["S", "8f", 0.2213, 0.4114, 0.2407]], "relaxed_in": "r²SCAN", "starting_structure": "a measured one from the Crystallography Open Database"}, "values": {"electron_frohlich_coupling": null, "electron_polaron_binding_meV": null, "electron_polaron_mass_m_e": null, "hole_frohlich_coupling": 1.32, "hole_polaron_binding_meV": 38, "hole_polaron_mass_m_e": 0.48, "mean_longitudinal_polar_phonon_meV": 28}, "ground_state": {"method": "r²SCAN", "program": "dft", "energy_above_hull_meV_per_atom": 0, "magnetic_order": "none"}, "notes_on_the_results": {"notes": ["ε∞ is 6.84 and ε₀ is 24.0, and 1/ε∞ − 1/ε₀, as a mean over directions, is 0.0919. The longitudinal polar modes that screen most lie between 17 and 42 meV.", "Electrons, at a point near k = (0.95, 0, −0.56): the conductivity mass is 0.42, and α uses ⟨√m⟩² = 0.73. Summed over the polar modes, α is 1.84, and with a mean phonon of 29 meV the length √(ħ/2mω) is 13.4 Å. The polaron is bound by 54.1 meV, and its mass is 0.66. With the band's anisotropy, the coupling is taken to add to the polaron's mass as α = 2.30 would in a round band. By direction and band, the masses run from about 0.24 to 12 or more, so one mass stands for them only roughly. None of these numbers for the electrons counts as a value, since in r²SCAN another valley at the zone-boundary point k = (0, 1, 0), or a flat stretch of the band, lies within 0.05 eV of their edge, and the model leaves that out.", "Holes, at the zone-boundary point k = (0, 1, 0): the conductivity mass is 0.38, and α uses ⟨√m⟩² = 0.40. Summed over the polar modes, α is 1.32, and with a mean phonon of 28 meV the length √(ħ/2mω) is 18.3 Å. The polaron is bound by 38.2 meV, and its mass is 0.48. By direction and band, the masses run from about 0.26 to 0.82 or more, so one mass stands for them only roughly.", "With so narrow a calculated gap, ε∞ and a light band's mass can be far off, and the polarons' values with them.", "The remaining notes are on the crystal's structure and ground state.", "The crystal's relaxation began in space group P-1 with 8 atoms in the primitive cell, and ended within 0.03 Å of the higher symmetry of space group C2/c."]}, "run_times": {"this_property": ["r²SCAN DFPT Γ-point phonons, permittivity and Born charges with their ground state (8 atoms, 150 k-points, 448-point k-mesh for the density and further k-points of its own for the field's response): 2.0 min on 16 vCPUs (AMD EPYC).", "r²SCAN single point with band energies, 2 runs (8 atoms, 4×4×4 k-mesh): 8 s (bands at 189 k-points) and 12 s (bands at 393 k-points) on 16 vCPUs (AMD EPYC).", "r²SCAN single point with band energies, 3 runs (8 atoms, 4×4×4 k-mesh): from 10 s (bands at 1 k-point) to 17 s (bands at 7 k-points) on 4 vCPUs (Intel Xeon), summing to 44 s.", "Together these used 41 vCPU-minutes."]}}